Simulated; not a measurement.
{"formula": "KTh2V3O12", "space_group": "C2/c", "property": "refractive index and optical absorption", "method": {"name": "r²SCAN by independent particles, moved to HSE06's gap, without excitons, local fields, phonons or spin–orbit coupling", "program": "dft", "known_error": "In our tests on 54 crystals with direct gaps over 1.2 eV, it missed the refractive index measured below the gap by 3% on average, while Abbe numbers were about a quarter too high, and absorption near the edge was often only half the measured."}, "notes": ["The onsets share the error of HSE06's gap. In our tests on 35 oxides of early transition metals to which it gave over 4 eV, HSE06's gap was always wider than the measured one, mostly an edge of absorption, by 1.0 eV on average.", "The remaining notes are on the crystal's structure and ground state.", "In a chromate or an alkali metal's vanadate, the gap in r²SCAN can be too wide, as four were by 15 to 23% in our tests."], "structure": {"cell": {"a": 18.538, "b": 7.121, "c": 8.12, "beta": 101.02}, "sites": [["K", "4e", 0, 0.118, 0.25], ["Th", "8f", 0.1537, 0.4074, 0.0356], ["V", "4e", 0, 0.6096, 0.25], ["V", "8f", 0.1894, 0.0821, 0.6843], ["O", "8f", 0.0313, 0.2636, 0.9253], ["O", "8f", 0.076, 0.4725, 0.2454], ["O", "8f", 0.1391, 0.1168, 0.1662], ["O", "8f", 0.1497, 0.2621, 0.5628], ["O", "8f", 0.2039, 0.1498, 0.8906], ["O", "8f", 0.2195, 0.4624, 0.324]], "relaxed_in": "r²SCAN", "starting_structure": "a calculated one from the Materials Project"}, "values": {"refractive_index_at_long_wavelengths": 2.02, "electronic_permittivity": 4.07, "refractive_index_at_589_nm": 2.07, "refractive_index_at_589_nm_by_polarisation": {"at 35° from c": 1.99, "along b": 2.09, "at 46° from a": 2.12}, "birefringence_at_long_wavelengths": 0.12, "birefringence_at_589_nm": 0.132, "abbe_number": 28, "onset_of_direct_absorption_at_1_per_μm_eV": 5.0, "onset_above_band_gap_eV": 0.05, "onset_of_direct_absorption_at_10_per_μm_eV": 5.13, "direct_absorption_at_589_nm_per_μm": 0, "efficiency_of_an_ideal_solar_cell_0.5_μm_thick_by_direct_absorption_percent": 0.0}, "ground_state": {"method": "r²SCAN", "program": "dft", "energy_above_hull_meV_per_atom": 0, "magnetic_order": "none"}, "notes_on_the_results": {"notes": ["Every transition is moved up by 1.22 eV, which makes the least direct gap 4.99 eV, as in HSE06. The band gap in HSE06 is 4.94 eV, and without phonons nothing is absorbed between the two.", "The transition across r²SCAN's least direct gap, at Γ, is weak: its Kane energy 2|p|²/m is 0.09 eV, as a mean over polarisations. That is summed over the 2 transitions within about 0.03 eV of the lowest. The first transition at that point whose mean Kane energy is 1 eV or more lies 0.68 eV higher.", "The polarisations' onsets lie close together: their spread, from where one reaches 1 per μm to where all do, is 0.04 eV.", "Up to 12 eV, the mean ε₂, smoothed by 0.1 eV, has a peak of 6.5 at 8.0 eV."]}, "run_times": {"this_property": ["HSE06 single point with band energies (36 atoms, 15 k-points, bands at 8 k-points): 45 s on 16 vCPUs (AMD EPYC).", "r²SCAN single point with independent-particle optics (36 atoms, 36 k-points, 333 bands, k·p interpolation between the k-points): 56 s on 16 vCPUs (AMD EPYC).", "r²SCAN single point with independent-particle optics (36 atoms, 36 k-points, 1 k-point for the optics, 141 empty bands): 26 s on 16 vCPUs (AMD EPYC).", "Together these used 34 vCPU-minutes."]}}